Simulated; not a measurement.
{"formula": "Ba3LuRu2O9", "space_group": "P6_3/mmc", "property": "magnetic ground state among collinear orders", "method": {"name": "r²SCAN", "program": "dft", "known_error": "On insulators without a U in our tests, it told rightly whether a magnet has a net moment or is an antiferromagnet in 124 of 135, missed measured ordered moments by 0.4 μB on average, and gave an order to 9 of 22 that really have none. Its competing phases and elements may have used one too. Put on one zero, their energies agreed within 0.13 meV per atom in nine of ten, but about one magnetic run in fifty ended in another state."}, "notes": ["The moments are spins alone, and a site's is that within a sphere whose radius is about 0.4 of its atom's shortest bond. That holds only a third to three quarters of a 4d or 5d ion's spin.", "A label such as O1 counts that element's sites, in the structure's order."], "caution": "Some of these results are doubtful; see the notes after them.", "structure": {"cell": {"a": 5.881, "c": 14.334}, "sites": [["Ba", "2b", 0, 0, 0.25], ["Ba", "4f", "1/3", "2/3", 0.0959], ["Lu", "2a", 0, 0, 0], ["Ru", "4f", "1/3", "2/3", 0.6608], ["O", "6h", 0.5111, 0.0222, 0.25], ["O", "12k", 0.1742, 0.3484, 0.587]], "relaxed_in": "r²SCAN", "starting_structure": "a calculated one from the Materials Project"}, "values": {"magnetic_order": "antiferromagnetic", "kind_of_order_is_decided_in_this_method": true, "net_moment_μB_per_formula_unit": 0.0, "site_moments_μB": {"Ru": [1.35, -1.35], "O1": [0.09, -0.09], "O2": [0.12, -0.12]}, "list_of_orders": [{"order": "the ground state's order (spins opposed in none of the Ru–Ru pairs at 2.56 Å and all at 5.73 Å)", "energy_meV_per_magnetic_atom": -19.6}, {"order": "spins opposed in none of the Ru–Ru pairs at 2.56 Å and 2/3 at 5.73 Å", "energy_meV_per_magnetic_atom": -18.0}, {"order": "spins opposed in none of the Ru–Ru pairs at 2.56 Å and 1/3 at 5.73 Å", "energy_meV_per_magnetic_atom": -11.5}, {"order": "parallel spins", "energy_meV_per_magnetic_atom": 0}, {"order": "spins opposed in all of the Ru–Ru pairs at 2.56 Å and none at 5.73 Å", "energy_meV_per_magnetic_atom": 68}]}, "ground_state": {"method": "r²SCAN", "program": "dft", "energy_above_hull_meV_per_atom": 0}, "notes_on_the_results": {"notes": ["By their coarse meshes of k-points, the list's energies can be several meV off.", "Spins are parallel out to 2.56 Å, and opposed in all of the Ru–Ru pairs at 5.72 Å and in none at 5.88 Å. The spins form alternating (100) layers, 1.7 to 3.4 Å apart.", "This is the lowest state found from ten collinear starts. The list's distances and energies, per Ru, are from rougher runs with fewer k-points, on the structure relaxed from parallel spins. With the two compared states relaxed and with the full k-points, this state lies 19.7 meV per Ru below parallel spins. The list leaves out further states, from +43 up. In the list, the state at +68 is a metal.", "Without a U, the gap in r²SCAN of a compound with moments on an open d shell can be several times too narrow.", "The ground state leaves out spin–orbit coupling, which is strong on Ru, and can change or remove the moments, and with them the order and any gap."]}}